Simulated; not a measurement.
{"material": "amorphous SiO₂/largely crystalline HfO₂ with an oxide layer of 50% Nb and 50% Sc", "family": "dipole layers between amorphous silica and largely crystalline hafnia", "design": {"dopant": "Sc", "codopant": "Nb", "share": 50}, "added_cations_1e14_per_cm2": {"Nb": 3.63, "Sc": 3.63}, "method": "Learned potentials made this structure. NEP89 quenched the two films, and PET-MAD relaxed them, and then, with every mass set to 25 u, melted the middle of the stack at 5000 K, held it at 3200 K for 4.5 ps, cooled it to 1400 K in 9 ps and then to 100 K, and relaxed it. r²SCAN at 500 eV (PAW, Γ point, dipole correction) then relaxed it for up to 12 steps, towards 0.12 eV/Å. Atoms tagged 0 stayed where the potentials put them, and those tagged 2 moved as one body. The undoped stacks' and crystalline oxides' values were calculated beforehand in the DFT code, with the same PAW files. A threshold shift is the vacuum step of a blank, which is the same stack with a layer of HfO₂, less this stack's.", "check_against_measurements": "This method missed its check: for six elements, differences between mean shifts were 0.32 V off, where 0.25 was allowed and predicting no change gives 0.44. That supports a large change's direction, and not its size. The other quantities are unchecked. No measured shift was compared for Nb. Measured with Sc alone, in other stacks: −0.05 V for a whole film of its oxide, with fixed charge taken out (Adachi et al., ECS Transactions 11(4), 157, 2007).", "limits": "There is no silicon channel, gate metal or fixed charge, and the layer was put at the interface by hand. The potentials have no explicit long-range electrostatics. PET-MAD's energies favour large dipoles more than r²SCAN's do, so it probably exaggerates differences between layers. The slab's free faces can set its gap. The melt's height is fixed by an assumed volume for each oxide, which the added thickness mostly repeats.", "note": "This is one small glass. Its step scatters from glass to glass by 0.6 to 1.2 V, depending on the layer, so only the mean of many is a prediction. A state's shares are as the DFT code divides it among the atoms, and another division would give other shares.", "zero_of_the_shifts": "The blank only adds HfO₂ to HfO₂, which should shift nothing, yet its vacuum step lies 0.26 ± 0.05 V from that of the stack with no layer, for an unknown cause. So the zero of these shifts is unsure by about that much, and those from the blank were mostly more negative than the measured ones. This layer's mean shift is negative from the blank and positive from the stack with no layer, so the calculation doesn't show which way it moves a threshold.", "threshold_shift_of_all_cells_V": {"mean": -0.1, "standard_error": 0.065, "cells": 128, "mean_from_the_stack_with_no_layer": 0.164}, "r2SCAN": {"vacuum_step_hafnia_less_silica_eV": -2.111, "slab_gap_eV": 3.405, "highest_filled_state_shares": {"O": 0.95, "Si": 0.02, "Hf": 0.0, "Sc": 0.02, "Nb": 0.01}, "lowest_empty_state_shares": {"O": 0.32, "Si": 0.0, "Hf": 0.05, "Sc": 0.02, "Nb": 0.62}, "threshold_shift_V": 0.436, "largest_force_left_eV_per_angstrom": 0.094, "dopants": {"Nb": {"effective_coordination_number": 4.78, "oxygen_bond_angstrom": 1.92, "share_of_its_oxygens_on_Si": 0.21, "share_of_its_oxygens_on_Hf": 0.53}, "Sc": {"effective_coordination_number": 4.17, "oxygen_bond_angstrom": 2.038, "share_of_its_oxygens_on_Si": 0.18, "share_of_its_oxygens_on_Hf": 0.65}}, "Si_O_Si_bridges": 43, "oxygens_on_one_Si": 10, "O_O_bonds": 0}, "structure_from_the_learned_potentials": {"cell_angstrom": [10.5, 10.5, 30.0], "elements": "O O O Si O O O Si Si Si O O O O Si O O O O O O O O O O Si Si O O O Si Si O Si O O Si O O O Si Si Si O Si O O Si O O O O O O O O Si O Si O O Si Si O Si O Si Si O Si O O O Hf O O Hf O O Hf O O O Hf O O Hf Hf Hf O O Hf Hf O O O Hf Hf O O O O O O O Hf O Hf Hf Hf O O O O O O O Hf O O Hf O O Hf O Hf O O O Hf Hf O Hf O O O O O O O O Hf Hf O O O O O Sc O O O O O O Sc Sc O Nb O Nb Nb O O Nb O Sc O", "tags": "100111011010110110000010100110101110001000001010011100100010110000110111221221111112122221112211212222122111121212221111221121111111212112222121111111111111111111111111", "positions_angstrom": [[8.238, 10.204, 12.275], [8.244, 7.063, 5.447], [1.873, 1.411, 7.266], [1.882, 3.602, 11.633], [1.149, 4.754, 12.509], [2.492, 6.356, 10.424], [1.326, 9.439, 7.536], [6.785, 6.265, 10.948], [9.943, 2.695, 9.898], [7.905, 9.722, 8.743], [9.263, 1.893, 13.343], [9.821, 8.393, 6.726], [7.744, 4.664, 14.836], [2.684, 2.712, 12.701], [4.308, 3.884, 6.656], [0.887, 9.023, 12.299], [5.54, 3.379, 10.478], [9.495, 9.501, 9.072], [7.973, 9.884, 5.532], [5.726, 4.216, 5.932], [7.394, 2.097, 5.8], [3.8, 10.243, 7.761], [7.008, 2.161, 12.229], [7.485, 3.846, 7.849], [7.358, 5.962, 9.474], [7.238, 3.66, 6.236], [0.405, 1.994, 7.016], [0.774, 2.789, 10.789], [7.157, 4.93, 11.836], [1.698, 5.361, 8.002], [3.675, 6.711, 11.49], [2.68, 9.256, 8.383], [3.015, 3.973, 10.54], [2.272, 9.355, 11.548], [8.984, 1.636, 10.646], [7.784, 0.582, 7.862], [1.443, 4.853, 6.472], [3.001, 4.612, 5.961], [2.92, 0.218, 12.125], [8.394, 4.509, 5.458], [8.338, 4.94, 8.707], [3.43, 1.327, 7.656], [1.965, 6.646, 8.942], [0.536, 7.417, 8.999], [7.14, 9.183, 11.578], [4.382, 4.26, 8.26], [9.276, 4.171, 9.776], [0.031, 8.687, 8.128], [7.431, 8.528, 7.704], [2.263, 9.587, 9.929], [3.402, 8.237, 11.876], [5.807, 9.333, 12.425], [0.649, 3.451, 6.379], [0.347, 5.81, 5.669], [6.985, 9.718, 10.049], [4.195, 2.248, 6.569], [9.213, 5.822, 5.984], [9.158, 5.789, 7.611], [6.258, 3.555, 11.909], [9.852, 1.128, 6.136], [3.55, 5.826, 12.835], [3.034, 1.284, 13.302], [8.248, 0.815, 6.308], [3.086, 7.684, 8.323], [8.273, 8.459, 6.289], [10.147, 2.132, 8.411], [1.197, 5.166, 14.11], [4.183, 3.388, 9.611], [3.798, 1.894, 9.128], [8.398, 1.322, 12.108], [1.11, 6.757, 14.39], [5.177, 6.492, 10.884], [9.165, 1.04, 22.277], [5.242, 9.876, 22.978], [10.302, 2.443, 20.35], [3.968, 2.734, 24.175], [5.441, 6.197, 22.665], [2.054, 2.462, 16.923], [4.383, 7.551, 18.302], [3.995, 4.165, 20.069], [7.858, 2.477, 19.11], [9.56, 7.903, 21.908], [1.725, 7.47, 17.832], [2.861, 7.759, 23.922], [0.217, 10.122, 20.312], [1.073, 4.41, 22.482], [5.335, 2.664, 22.635], [7.795, 0.997, 23.813], [0.403, 6.406, 22.465], [10.044, 7.836, 18.885], [5.158, 2.592, 20.537], [5.316, 9.888, 14.23], [2.621, 4.413, 23.784], [3.422, 9.714, 24.37], [8.902, 3.808, 21.98], [7.221, 6.922, 21.646], [0.002, 2.608, 22.742], [4.224, 0.804, 19.945], [6.04, 8.145, 23.467], [6.89, 5.984, 24.162], [3.827, 4.317, 22.139], [6.355, 4.382, 22.258], [10.33, 4.349, 18.517], [8.755, 9.518, 23.775], [1.166, 8.354, 23.012], [0.832, 6.155, 19.076], [4.839, 6.11, 20.378], [1.005, 9.348, 18.584], [8.849, 4.072, 19.963], [8.016, 7.618, 23.336], [10.476, 4.371, 14.822], [9.164, 2.667, 24.294], [2.384, 4.632, 18.769], [1.49, 2.743, 24.347], [1.591, 6.168, 24.226], [1.145, 0.751, 22.806], [4.97, 9.568, 20.765], [8.431, 7.648, 20.15], [6.957, 9.748, 15.296], [9.931, 5.84, 20.595], [10.252, 9.847, 22.213], [3.894, 7.787, 22.263], [2.758, 9.681, 19.513], [8.975, 0.726, 19.674], [6.178, 0.054, 24.553], [1.133, 2.728, 18.79], [6.766, 7.956, 19.067], [2.035, 9.865, 16.834], [8.264, 9.641, 20.64], [3.724, 7.996, 20.208], [9.004, 3.095, 14.871], [8.757, 7.484, 14.295], [7.927, 4.31, 23.66], [7.496, 2.058, 16.037], [6.458, 0.935, 22.248], [1.917, 6.895, 20.613], [5.106, 4.365, 18.321], [6.688, 2.749, 24.143], [9.32, 6.043, 23.672], [3.844, 0.937, 22.299], [4.046, 6.025, 24.184], [8.457, 0.202, 16.112], [2.72, 1.133, 23.946], [6.863, 6.592, 16.75], [2.739, 2.32, 19.881], [4.447, 1.15, 14.042], [0.427, 0.86, 18.207], [1.871, 0.995, 14.422], [0.068, 8.381, 13.975], [8.456, 10.342, 17.994], [3.952, 6.04, 16.095], [5.087, 1.197, 18.232], [2.538, 4.486, 14.82], [4.899, 3.682, 15.766], [7.537, 7.595, 11.533], [3.344, 4.223, 16.823], [6.222, 2.606, 17.562], [7.559, 5.519, 19.282], [6.022, 6.421, 18.457], [10.232, 9.855, 15.448], [7.399, 6.444, 14.945], [4.442, 5.007, 14.348], [5.769, 6.497, 14.086], [3.992, 8.815, 15.057], [1.181, 0.875, 16.115], [5.28, 3.815, 13.15], [3.286, 7.837, 16.554], [9.973, 1.804, 16.056]]}, "structure_after_r2SCAN": {"cell_angstrom": [10.5, 10.5, 30.0], "elements": "O O O Si O O O Si Si Si O O O O Si O O O O O O O O O O Si Si O O O Si Si O Si O O Si O O O Si Si Si O Si O O Si O O O O O O O O Si O Si O O Si Si O Si O Si Si O Si O O O Hf O O Hf O O Hf O O O Hf O O Hf Hf Hf O O Hf Hf O O O Hf Hf O O O O O O O Hf O Hf Hf Hf O O O O O O O Hf O O Hf O O Hf O Hf O O O Hf Hf O Hf O O O O O O O O Hf Hf O O O O O Sc O O O O O O Sc Sc O Nb O Nb Nb O O Nb O Sc O", "tags": "100111011010110110000010100110101110001000001010011100100010110000110111221221111112122221112211212222122111121212221111221121111111212112222121111111111111111111111111", "positions_angstrom": [[8.343, 10.201, 12.245], [8.244, 7.063, 5.447], [1.873, 1.411, 7.266], [1.996, 3.597, 11.671], [1.235, 4.703, 12.597], [2.507, 6.295, 10.412], [1.326, 9.439, 7.536], [6.826, 6.267, 10.917], [10.036, 2.745, 9.892], [7.905, 9.722, 8.743], [9.34, 1.79, 13.513], [9.821, 8.393, 6.726], [7.975, 4.436, 14.446], [2.59, 2.605, 12.793], [4.308, 3.884, 6.656], [1.055, 9.031, 12.375], [5.73, 3.28, 10.342], [9.495, 9.501, 9.072], [7.973, 9.884, 5.532], [5.726, 4.216, 5.932], [7.394, 2.097, 5.8], [3.8, 10.243, 7.761], [7.153, 2.184, 12.234], [7.485, 3.846, 7.849], [7.373, 5.995, 9.434], [7.238, 3.66, 6.236], [0.405, 1.994, 7.016], [0.941, 2.959, 10.638], [7.235, 4.926, 11.765], [1.698, 5.361, 8.002], [3.717, 6.696, 11.444], [2.68, 9.256, 8.383], [3.268, 3.939, 10.72], [2.377, 9.368, 11.515], [9.23, 1.678, 10.788], [7.784, 0.582, 7.862], [1.443, 4.853, 6.472], [3.001, 4.612, 5.961], [3.081, 0.227, 12.024], [8.394, 4.509, 5.458], [8.338, 4.94, 8.707], [3.43, 1.327, 7.656], [1.965, 6.646, 8.942], [0.536, 7.417, 8.999], [7.223, 9.184, 11.584], [4.382, 4.26, 8.26], [9.275, 4.173, 9.777], [0.031, 8.687, 8.128], [7.431, 8.528, 7.704], [2.231, 9.606, 9.912], [3.525, 8.253, 11.733], [5.943, 9.318, 12.521], [0.649, 3.451, 6.379], [0.347, 5.81, 5.669], [7.003, 9.725, 10.066], [4.195, 2.248, 6.569], [9.213, 5.822, 5.984], [9.158, 5.789, 7.611], [6.366, 3.535, 11.81], [9.852, 1.128, 6.136], [3.572, 5.921, 12.851], [3.197, 1.213, 13.26], [8.248, 0.815, 6.308], [3.086, 7.684, 8.323], [8.273, 8.459, 6.289], [10.147, 2.132, 8.411], [1.346, 5.125, 14.192], [4.289, 3.36, 9.613], [3.798, 1.894, 9.128], [8.534, 1.325, 12.185], [1.238, 6.718, 14.436], [5.216, 6.441, 10.855], [9.793, 0.743, 22.37], [5.87, 9.58, 23.071], [10.965, 2.181, 20.496], [4.596, 2.437, 24.269], [6.069, 5.9, 22.758], [2.529, 2.175, 16.978], [5.102, 7.312, 18.402], [4.552, 3.871, 20.135], [8.458, 2.15, 19.523], [10.193, 7.612, 22.026], [2.526, 7.261, 18.222], [3.489, 7.463, 24.015], [0.863, 9.836, 20.425], [1.701, 4.113, 22.576], [5.963, 2.367, 22.728], [8.423, 0.7, 23.906], [1.032, 6.109, 22.558], [10.664, 7.558, 18.938], [5.778, 2.323, 20.572], [5.691, 10.032, 14.306], [3.249, 4.116, 23.878], [4.05, 9.418, 24.464], [9.561, 3.544, 22.109], [7.842, 6.64, 21.712], [0.631, 2.311, 22.835], [4.79, 0.462, 20.085], [6.668, 7.848, 23.56], [7.518, 5.688, 24.256], [4.455, 4.02, 22.233], [6.983, 4.086, 22.351], [10.912, 4.066, 18.633], [9.383, 9.221, 23.869], [1.795, 8.058, 23.106], [1.441, 5.876, 19.209], [5.432, 5.802, 20.429], [1.597, 9.085, 18.693], [9.49, 3.81, 20.114], [8.644, 7.322, 23.43], [10.656, 4.377, 15.019], [9.792, 2.37, 24.388], [2.932, 4.346, 18.87], [2.118, 2.446, 24.44], [2.219, 5.871, 24.319], [1.773, 0.454, 22.9], [5.565, 9.216, 20.86], [9.074, 7.404, 20.251], [7.404, 10.094, 15.245], [10.494, 5.595, 20.68], [10.88, 9.55, 22.307], [4.523, 7.49, 22.357], [3.372, 9.424, 19.605], [9.605, 0.453, 19.817], [6.807, -0.243, 24.646], [1.72, 2.451, 18.882], [7.554, 7.57, 18.981], [2.43, 9.572, 16.886], [8.922, 9.333, 20.773], [4.294, 7.669, 20.27], [9.262, 3.022, 15.033], [8.892, 7.398, 14.307], [8.555, 4.014, 23.754], [8.016, 2.162, 16.503], [7.086, 0.639, 22.342], [2.502, 6.506, 20.812], [5.583, 4.017, 18.333], [7.317, 2.452, 24.236], [9.948, 5.746, 23.766], [4.473, 0.641, 22.392], [4.674, 5.728, 24.277], [8.889, 0.207, 16.307], [3.348, 0.836, 24.039], [7.272, 6.085, 16.716], [3.335, 2.025, 19.957], [4.643, 1.169, 13.937], [0.864, 0.609, 18.311], [2.189, 0.697, 14.46], [0.224, 8.32, 14.017], [8.81, 10.236, 18.169], [4.211, 5.927, 16.129], [5.684, 0.777, 18.403], [2.697, 4.463, 14.872], [5.078, 3.63, 15.479], [7.586, 7.59, 11.509], [3.766, 4.039, 16.782], [6.869, 2.302, 18.225], [8.056, 5.007, 19.329], [6.642, 6.07, 18.511], [10.556, 9.695, 15.613], [7.641, 6.184, 14.844], [4.566, 4.996, 14.244], [5.983, 6.398, 14.089], [4.648, 8.835, 15.328], [1.569, 0.629, 16.17], [5.241, 3.836, 12.909], [3.915, 7.745, 16.729], [10.441, 1.665, 16.063]]}, "run_times": ["melt and quench of 2 cells with the learned potential PET-MAD, 64 runs (168 atoms): 2,104 to 5,550 s each on 4 vCPUs (AMD EPYC, Intel Xeon).", "r²SCAN relaxation, 128 runs (168 atoms): 101 to 1,248 s each on 16 vCPUs (AMD EPYC, Intel Xeon).", "HSE06 single point, 4 runs (168 atoms): 422 to 907 s each on 16 vCPUs (AMD EPYC, Intel Xeon)."]}